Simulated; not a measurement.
{"material": "P4/nmm ZrSiSe(001) on Cmcm SrSn(010)", "family": "joints between two conductors", "design": {"substrate": "SrSn", "film": "ZrSiSe", "fit": 1}, "method": "One abrupt interface between two stoichiometric slabs in vacuum, at 0 K, with the film strained to the substrate. Indices are on the axes of each space group's standard setting. Each crystal was relaxed beforehand in r²SCAN+rVV10 in VASP. The learned potential PET-MAD ranked its faces and endings, and with D3 chose the arrangement, and but for magnetic metals and some other magnets set the film's thinning and inner displacements and each slab's far face, which DFT holds as they are. r²SCAN+rVV10 in our DFT code (PAW, 480 eV, dipole correction) relaxed up to 6 Å on each side of the interface, and the same atoms of each slab alone, for up to three pairs of endings. The values are those of the pair with the highest work of separation less the cost of its two cuts, which is the potential's less what the bare slabs gain in DFT.", "check_against_measurements": {"summary": "The works were compared with published values for 30 pairs. The 6 pairs of solid elements, whose values rest on estimated surface energies, were 0.27 J/m² off (root mean square), but the 24 of a metal on a carbide, nitride or boride, mostly measured as liquid drops and then raised by 28% (the median by which the solid metals' calculated surface energies exceed their liquids' measured surface tensions), were 1.3 J/m² too high on average, and their differences hardly beat predicting none (1.15 against 1.26 J/m²). The work functions of 41 faces, nearly all of elements, were 0.31 eV off, and 0.11 eV too low on average. Works between other compounds, and the distance, are unchecked. About a fifth of the library was added after this comparison: most of its magnets, ordered alloys and semimetals, every crystal of over 24 atoms, and those with Pr, Nd or a noble gas.", "properties": {"work of separation": {"bar": "missed, with an error in a change of 1.18 J/m², against a bar of 0.45 and 1.44 for predicting no change", "least_change_taken_as_resolved": "1.45 J/m²"}, "contact potential": {"bar": "missed, with an error in a change of 0.41 eV, against a bar of 0.30 and 0.82 for predicting no change", "least_change_taken_as_resolved": "0.45 eV"}}}, "warnings": ["Nothing tests how far the two crystals would react in time, or whether this interface could be grown. Other faces, endings or oxygen contents can give very different values."], "caution": "Some of these results are doubtful; see the notes after them.", "substrate": {"formula": "SrSn", "space_group": "Cmcm", "lattice_lengths_A": [5.071, 12.067, 4.5], "face": "(010)", "cells_in_the_ending": 1, "outer_planes_before_relaxing": "Sr, Sn at 0.7 Å, Sn at 2.6 Å", "on_the_relaxed_bare_face": "each element's outermost atom lies at a depth of 0.0 Å for Sr and 0.5 Å for Sn", "bare_work_function_eV": 2.13}, "film": {"formula": "ZrSiSe", "space_group": "P4/nmm", "lattice_lengths_A": [3.61, 3.61, 8.538], "face": "(001)", "cells_in_the_ending": 1, "outer_planes_before_relaxing": "Se, Zr at 1.0 Å", "on_the_relaxed_bare_face": "each element's outermost atom lies at a depth of 0.0 Å for Se, 1.1 Å for Zr and 3.2 Å for Si", "note": "The lattice lengths are the unstrained crystal's, and the bare levels the strained film's.", "bare_work_function_eV": 4.96}, "fit": "10 cells of ZrSiSe(001) on 6 of SrSn(010), with [1-10] along [102], in 136.9 Å² and 168 atoms; the film is strained by +4.2% and +0.8% in the plane and −2.8% along its normal", "values": {"work_of_separation_J_per_m2": 0.95, "shortest_distance_across_A": 3.0, "contact_potential_eV": 2.83}, "standard_errors": {}, "definitions": {"work_of_separation_J_per_m2": "The energy to part the interface into two relaxed slabs, with the film still strained.", "shortest_distance_across_A": "The shortest distance between an atom of the substrate and one of the film.", "contact_potential_eV": "The film's work function less the substrate's, on the bare faces that join."}, "search": ["the learned potential PET-MAD, with D3's dispersion, relaxed 32 placings, and has a work of separation of 0.96 J/m² for this one", "SrSn ends, before relaxing and in one cell of its face, in Sr, Sn at 0.7 Å, Sn at 2.6 Å", "ZrSiSe ends, before relaxing and in one cell of its face, in Se, Zr at 1.0 Å"], "other_endings": [], "bonding": "shortest distance across 3.00 Å (Se–Sr, the film's atom first); contacts within 1.17 times their covalent radii and 0.7 Å of both atoms' shortest: Se–Sr 7.3 per nm² at 3.00–3.37 Å, Zr–Sr 1.5 per nm² at 3.91–3.93 Å", "structure": {"cell_A": [[8.999, 5.071, 0.0], [-8.999, 10.142, 0.0], [0.0, 0.0, 40.32]], "symbols": "Sr Sn Sn Sr Sr Sn Sn Sr Sr Sn Sn Sr Sr Sn Sn Sr Sr Sn Sn Sr Sr Sn Sn Sr Sr Sn Sn Sr Sr Sn Sn Sr Sr Sn Sn Sr Sr Sn Sn Sr Sr Sn Sn Sr Sr Sn Sn Sr Se Zr Si Si Zr Se Se Zr Si Si Zr Se Se Zr Si Si Zr Se Se Zr Si Si Zr Se Se Zr Si Si Zr Se Se Zr Si Si Zr Se Se Zr Si Si Zr Se Se Zr Si Si Zr Se Se Zr Si Si Zr Se Se Zr Si Si Zr Se Se Zr Si Si Zr Se Se Zr Si Si Zr Se Se Zr Si Si Zr Se Se Zr Si Si Zr Se Se Zr Si Si Zr Se Se Zr Si Si Zr Se Se Zr Si Si Zr Se Se Zr Si Si Zr Se Se Zr Si Si Zr Se Se Zr Si Si Zr Se", "substrate_atoms": 48, "positions_from_the_learned_potential_A": [[-3.37, 7.61, 6.76], [-1.13, 10.14, 7.27], [-3.37, 5.07, 9.23], [-1.13, 7.61, 9.94], [-3.38, 5.07, 12.72], [-1.13, 7.6, 13.36], [-3.4, 7.62, 15.18], [-1.19, 10.19, 16.23], [-3.37, 12.68, 6.76], [7.87, 5.07, 7.27], [-3.37, 10.14, 9.23], [-1.13, 12.68, 9.94], [-3.36, 10.14, 12.71], [-1.12, 12.67, 13.31], [-3.38, 12.68, 15.17], [7.87, 5.02, 16.0], [1.13, 2.54, 6.76], [3.37, 5.07, 7.27], [-7.87, 10.14, 9.23], [3.37, 2.54, 9.94], [-7.87, 10.14, 12.68], [3.37, 2.54, 13.31], [1.12, 2.53, 15.19], [3.44, 5.03, 16.24], [1.13, 7.61, 6.76], [3.37, 10.14, 7.27], [1.13, 5.07, 9.23], [3.37, 7.61, 9.94], [1.13, 5.08, 12.75], [3.37, 7.61, 13.36], [1.12, 7.61, 15.24], [3.45, 10.18, 16.2], [1.13, 12.68, 6.76], [-5.62, 10.14, 7.27], [1.13, 10.14, 9.23], [-5.63, 7.61, 9.94], [1.12, 10.14, 12.75], [-5.64, 7.6, 13.31], [1.13, 12.68, 15.19], [-5.62, 10.19, 16.0], [5.63, 7.61, 6.76], [-1.13, 5.07, 7.27], [5.63, 5.07, 9.23], [-1.13, 2.54, 9.94], [5.61, 5.08, 12.71], [-1.11, 2.54, 13.31], [5.65, 7.59, 15.18], [-1.21, 5.03, 16.21], [-1.11, 6.32, 33.56], [1.14, 7.58, 32.48], [0.69, 5.81, 30.34], [-0.66, 8.09, 30.35], [-1.11, 6.32, 28.21], [1.14, 7.58, 27.23], [-1.11, 6.32, 25.17], [1.14, 7.58, 24.19], [0.68, 5.82, 22.07], [-0.65, 8.09, 22.07], [-1.1, 6.34, 19.96], [1.14, 7.58, 18.84], [-0.21, 9.87, 33.56], [2.04, 11.13, 32.48], [1.59, 9.36, 30.34], [0.24, 11.64, 30.35], [-0.21, 9.87, 28.21], [2.04, 11.13, 27.23], [-0.21, 9.87, 25.17], [2.04, 11.13, 24.19], [1.6, 9.35, 22.07], [0.25, 11.64, 22.06], [-0.19, 9.85, 19.97], [2.06, 11.1, 18.83], [3.39, 8.85, 33.56], [-3.36, 5.05, 32.48], [5.19, 8.34, 30.34], [3.84, 10.63, 30.35], [3.39, 8.85, 28.21], [-3.36, 5.05, 27.23], [3.39, 8.85, 25.17], [-3.36, 5.05, 24.19], [5.19, 8.34, 22.05], [3.85, 10.63, 22.05], [3.38, 8.83, 19.96], [-3.36, 5.05, 18.74], [-4.71, 7.33, 33.56], [-2.46, 8.6, 32.48], [-2.91, 6.82, 30.34], [-4.26, 9.1, 30.35], [-4.71, 7.33, 28.21], [-2.46, 8.6, 27.23], [-4.71, 7.33, 25.17], [-2.46, 8.6, 24.19], [-2.91, 6.83, 22.05], [-4.25, 9.11, 22.05], [-4.69, 7.33, 19.93], [-2.42, 8.63, 18.8], [-3.81, 10.88, 33.56], [-1.56, 12.15, 32.48], [-2.01, 10.37, 30.34], [-3.36, 12.65, 30.35], [-3.81, 10.88, 28.21], [-1.56, 12.15, 27.23], [-3.81, 10.88, 25.17], [-1.56, 12.15, 24.19], [-2.0, 10.38, 22.05], [-3.36, 12.66, 22.05], [-3.78, 10.89, 19.94], [-1.53, 12.13, 18.78], [6.09, 4.29, 33.56], [8.34, 5.56, 32.48], [-1.11, 13.92, 30.34], [6.54, 6.06, 30.35], [6.09, 4.29, 28.21], [8.34, 5.55, 27.23], [6.09, 4.29, 25.17], [8.34, 5.56, 24.19], [-1.11, 13.92, 22.04], [6.53, 6.06, 22.05], [6.07, 4.28, 19.94], [8.34, 5.57, 18.9], [0.69, 13.42, 33.56], [-6.06, 9.61, 32.48], [-6.51, 7.84, 30.34], [-7.86, 10.12, 30.35], [0.69, 13.42, 28.21], [-6.06, 9.61, 27.23], [0.69, 13.42, 25.17], [-6.06, 9.61, 24.19], [-6.5, 7.83, 22.04], [-7.86, 10.12, 22.05], [0.69, 13.4, 19.93], [-6.05, 9.61, 18.9], [1.59, 1.75, 33.56], [3.84, 3.02, 32.48], [-5.61, 11.39, 30.34], [2.04, 3.53, 30.35], [1.59, 1.75, 28.21], [3.84, 3.02, 27.23], [1.59, 1.75, 25.17], [3.84, 3.02, 24.19], [-5.61, 11.39, 22.04], [2.03, 3.53, 22.06], [1.59, 1.77, 19.94], [3.81, 3.04, 18.78], [2.49, 5.3, 33.56], [4.74, 6.57, 32.48], [4.29, 4.8, 30.34], [2.94, 7.08, 30.35], [2.49, 5.3, 28.21], [4.74, 6.57, 27.23], [2.49, 5.3, 25.17], [4.74, 6.57, 24.19], [4.29, 4.79, 22.06], [2.94, 7.08, 22.07], [2.47, 5.32, 19.98], [4.7, 6.54, 18.8], [-2.01, 2.77, 33.56], [0.24, 4.04, 32.48], [-0.21, 2.26, 30.34], [-1.56, 4.54, 30.35], [-2.01, 2.77, 28.21], [0.24, 4.03, 27.23], [-2.01, 2.77, 25.17], [0.24, 4.03, 24.19], [-0.22, 2.27, 22.04], [-1.57, 4.54, 22.05], [-2.03, 2.77, 19.93], [0.22, 4.08, 18.82]], "relaxed_positions_A": [[-3.37, 7.61, 6.76], [-1.13, 10.14, 7.27], [-3.37, 5.07, 9.23], [-1.13, 7.61, 9.94], [-3.37, 5.07, 12.73], [-1.13, 7.6, 13.33], [-3.4, 7.63, 15.18], [-1.17, 10.17, 16.25], [-3.37, 12.68, 6.76], [7.87, 5.07, 7.27], [-3.37, 10.14, 9.23], [-1.13, 12.68, 9.94], [-3.36, 10.14, 12.72], [-1.12, 12.68, 13.31], [-3.37, 12.68, 15.19], [7.88, 5.04, 15.99], [1.13, 2.54, 6.76], [3.37, 5.07, 7.27], [-7.87, 10.14, 9.23], [3.37, 2.54, 9.94], [-7.87, 10.14, 12.69], [3.37, 2.54, 13.31], [1.12, 2.54, 15.19], [3.42, 5.04, 16.26], [1.13, 7.61, 6.76], [3.37, 10.14, 7.27], [1.13, 5.07, 9.23], [3.37, 7.61, 9.94], [1.13, 5.08, 12.75], [3.38, 7.61, 13.33], [1.12, 7.61, 15.22], [3.45, 10.16, 16.2], [1.13, 12.68, 6.76], [-5.62, 10.14, 7.27], [1.13, 10.14, 9.23], [-5.63, 7.61, 9.94], [1.12, 10.14, 12.75], [-5.64, 7.6, 13.3], [1.13, 12.67, 15.2], [-5.63, 10.18, 15.99], [5.63, 7.61, 6.76], [-1.13, 5.07, 7.27], [5.63, 5.07, 9.23], [-1.13, 2.54, 9.94], [5.6, 5.07, 12.72], [-1.11, 2.54, 13.3], [5.65, 7.59, 15.18], [-1.19, 5.05, 16.21], [-1.11, 6.32, 33.61], [1.14, 7.59, 32.54], [0.69, 5.81, 30.4], [-0.66, 8.09, 30.41], [-1.11, 6.32, 28.27], [1.14, 7.58, 27.29], [-1.11, 6.32, 25.23], [1.14, 7.59, 24.25], [0.68, 5.82, 22.11], [-0.66, 8.09, 22.12], [-1.1, 6.34, 20.03], [1.14, 7.58, 18.88], [-0.21, 9.87, 33.61], [2.04, 11.14, 32.54], [1.59, 9.36, 30.4], [0.24, 11.64, 30.41], [-0.21, 9.87, 28.27], [2.04, 11.13, 27.29], [-0.21, 9.87, 25.23], [2.04, 11.14, 24.25], [1.6, 9.36, 22.11], [0.25, 11.65, 22.1], [-0.18, 9.85, 20.04], [2.06, 11.09, 18.85], [3.39, 8.86, 33.61], [-3.36, 5.05, 32.54], [5.19, 8.35, 30.4], [3.84, 10.63, 30.41], [3.39, 8.85, 28.27], [-3.36, 5.05, 27.29], [3.39, 8.85, 25.23], [-3.36, 5.05, 24.25], [5.19, 8.34, 22.1], [3.85, 10.63, 22.1], [3.38, 8.83, 20.03], [-3.36, 5.05, 18.77], [-4.71, 7.33, 33.61], [-2.46, 8.6, 32.54], [-2.91, 6.83, 30.4], [-4.26, 9.11, 30.41], [-4.71, 7.33, 28.27], [-2.46, 8.6, 27.29], [-4.71, 7.33, 25.23], [-2.46, 8.6, 24.25], [-2.91, 6.83, 22.1], [-4.25, 9.11, 22.09], [-4.69, 7.33, 20.0], [-2.4, 8.63, 18.83], [-3.81, 10.88, 33.61], [-1.56, 12.15, 32.54], [-2.01, 10.38, 30.4], [-3.36, 12.66, 30.41], [-3.81, 10.88, 28.27], [-1.56, 12.15, 27.29], [-3.81, 10.88, 25.23], [-1.56, 12.15, 24.25], [-2.01, 10.38, 22.1], [-3.36, 12.66, 22.09], [-3.78, 10.89, 20.0], [-1.53, 12.14, 18.8], [6.09, 4.29, 33.61], [8.34, 5.56, 32.54], [-1.11, 13.92, 30.4], [6.54, 6.06, 30.41], [6.09, 4.29, 28.27], [8.34, 5.56, 27.29], [6.09, 4.29, 25.23], [8.34, 5.56, 24.25], [-1.11, 13.92, 22.09], [6.53, 6.06, 22.09], [6.06, 4.28, 20.0], [8.33, 5.57, 18.91], [0.69, 13.42, 33.61], [-6.06, 9.62, 32.54], [-6.51, 7.84, 30.4], [-7.86, 10.12, 30.41], [0.69, 13.42, 28.27], [-6.06, 9.61, 27.29], [0.69, 13.42, 25.23], [-6.06, 9.61, 24.25], [-6.5, 7.83, 22.09], [-7.86, 10.12, 22.09], [0.69, 13.4, 20.0], [-6.05, 9.61, 18.91], [1.59, 1.76, 33.61], [3.84, 3.02, 32.54], [-5.61, 11.39, 30.4], [2.04, 3.53, 30.41], [1.59, 1.75, 28.27], [3.84, 3.02, 27.29], [1.59, 1.75, 25.23], [3.84, 3.02, 24.25], [-5.61, 11.39, 22.09], [2.03, 3.52, 22.1], [1.59, 1.77, 20.0], [3.8, 3.04, 18.8], [2.49, 5.31, 33.61], [4.74, 6.57, 32.54], [4.29, 4.8, 30.4], [2.94, 7.08, 30.41], [2.49, 5.3, 28.27], [4.74, 6.57, 27.29], [2.49, 5.3, 25.23], [4.74, 6.57, 24.25], [4.29, 4.79, 22.1], [2.94, 7.08, 22.12], [2.46, 5.32, 20.04], [4.69, 6.54, 18.83], [-2.01, 2.77, 33.61], [0.24, 4.04, 32.54], [-0.21, 2.26, 30.4], [-1.56, 4.54, 30.41], [-2.01, 2.77, 28.27], [0.24, 4.04, 27.29], [-2.01, 2.77, 25.23], [0.24, 4.04, 24.25], [-0.22, 2.27, 22.09], [-1.57, 4.54, 22.1], [-2.03, 2.77, 20.0], [0.21, 4.08, 18.84]], "largest_force_eV_per_A": 0.02}, "notes_on_the_results": {"warnings": ["ZrSiSe has few states at its Fermi level, which its faces, strain or doping can therefore move, and it's calculated without spin–orbit coupling."]}, "run_times": ["structure search with the learned potential PET-MAD and D3 (168 atoms): 177 s on 16 vCPUs (AMD EPYC).", "r²SCAN+rVV10 relaxation of a slab in our DFT code, 2 runs (120 to 168 atoms): 112 to 337 s each on 16 vCPUs (AMD EPYC).", "r²SCAN+rVV10 single point of a slab in our DFT code (168 atoms): 400 s on 60 vCPUs (Intel Xeon).", "r²SCAN+rVV10 relaxation of a slab in our DFT code (48 atoms): 83 s on 16 vCPUs (AMD EPYC).", "r²SCAN+rVV10 single point of a slab in our DFT code (48 atoms): 239 s on 16 vCPUs (AMD EPYC).", "r²SCAN+rVV10 single point of a slab in our DFT code (120 atoms): 255 s on 16 vCPUs (AMD EPYC)."]}